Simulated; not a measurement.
{"material": "amorphous Hf₀.₇B₀.₃O₁.₅₉N₀.₁₈ on GaN", "family": "amorphous insulators on GaN and silicon carbide", "design": {"channel": "GaN", "host": "Hf", "guest": "B", "share": 0.3, "nitrogen": 0.1}, "what": "one periodic stack of amorphous Hf₀.₇B₀.₃O₁.₅₉N₀.₁₈ and GaN(0001), with two interfaces", "formula": "Ga120Hf28B12H18N128O71", "method": "Quenched from the melt with the learned potential PET-MAD, and partly relaxed in r²SCAN with the channel's inner planes held. The barriers use this stack's line-up, HSE06 edges for the channel, and dielectric-dependent PBE0 edges for the vibrating glass. The channel is two mirrored halves, whose backs are capped with hydrogen and face each other across a gap.", "check_against_measurements": {"summary": "Barriers for holes were compared with 18 photoemission values from three groups, mostly of simple oxides on GaN. A change of insulator within one group's values was 0.63 eV off, against 1.03 eV for predicting no change, but among the metal oxides alone it was hardly better than predicting no change. Barriers for electrons failed the same check (1.6 eV off, no better than no change), and oxynitrides, the interface's own dipole and the other properties are unchecked.", "properties": {"barrier for holes": {"bar": "missed, with an error in a change of 0.63 eV, where 0.5 was allowed and predicting no change gives 1.03", "least_change_taken_as_resolved": "0.65 eV"}}, "failed": {"barrier for electrons": "an error in a change of 1.63 eV, against a bar of 0.50 and 1.60 for predicting no change"}}, "known_limit": "Against 12 measured cases on GaN and SiC, ten of this method's conduction edges were within about 0.8 eV, as often high as low. MgO's was about 3 eV too low, and that of an oxide of Al and Ti 1.5 eV too high. So a change in the barrier for electrons between insulators was no better than predicting none.", "caveats": ["By our own rule, a cell is partly crystallised if its cations' strongest Bragg peak is over half a perfect crystal's. Glassy ones have 0.15 to 0.4 of it, and some lie between.", "The hybrid's gaps of these glasses can miss those of real films by about 2 eV either way. Silica's is 9.9 eV against a measured 8.9 (Afanas'ev and Stesmans, 2000), and MgO's barriers on GaN are 2.3 eV for holes and 0.1 for electrons, against a measured 1.2 and 2.8 (Supardan and colleagues, 2019)."], "against_photoemission": "This very pair wasn't compared. In the check's HfO₂ on GaN, the barrier for holes is 0.31 eV above the median of 2 series of measurements (whose values span 1.3 eV). Nitrogen moves the valence edge, and this design may miss by another amount.", "quench_ps": 13.8, "partly_crystallised": false, "strongest_bragg_peak_of_the_cations": 0.15, "barriers_ev": {"electrons": 1.813, "holes": 0.743}, "r2scan_gap_at_one_k_point_ev": 1.814, "largest_force_left_ev_angstrom": 0.071, "structure_from_learned_potential": {"lattice_angstrom": [[9.567, 5.524, 0.0], [-9.567, 5.524, 0.0], [0.0, 0.0, 46.836]], "sites_fractional": [["Ga", 0.9995, 0.4929, 0.5968], ["Ga", 0.1658, 0.8282, 0.5991], ["Ga", 0.9934, 0.9919, 0.5992], ["Ga", 0.1599, 0.3268, 0.5991], ["Ga", 0.3299, 0.6635, 0.5994], ["Ga", 0.3278, 0.162, 0.5999], ["Ga", 0.4976, 0.4948, 0.5918], ["Ga", 0.6641, 0.8275, 0.5995], ["Ga", 0.4964, 0.9951, 0.5973], ["Ga", 0.666, 0.3284, 0.6012], ["Ga", 0.8334, 0.6599, 0.5982], ["Ga", 0.8279, 0.1606, 0.5996], ["N", 0.1644, 0.6617, 0.5843], ["N", 0.3291, 0.9969, 0.585], ["N", 0.1613, 0.1611, 0.5859], ["N", 0.3286, 0.4938, 0.586], ["N", 0.4995, 0.8289, 0.5853], ["N", 0.4979, 0.3275, 0.5855], ["N", 0.6659, 0.6606, 0.5846], ["N", 0.8299, 0.9956, 0.5857], ["N", 0.6638, 0.1628, 0.5854], ["N", 0.83, 0.4921, 0.5854], ["N", 0.9986, 0.8295, 0.5854], ["N", 0.9961, 0.3251, 0.5846], ["Ga", 0.1665, 0.6666, 0.5432], ["Ga", 0.3324, 0.9994, 0.5436], ["Ga", 0.1659, 0.1657, 0.544], ["Ga", 0.3309, 0.4994, 0.5431], ["Ga", 0.5003, 0.8329, 0.5437], ["Ga", 0.5002, 0.3306, 0.5431], ["Ga", 0.6683, 0.6678, 0.5427], ["Ga", 0.8333, 0.0001, 0.5439], ["Ga", 0.6669, 0.1666, 0.5438], ["Ga", 0.8325, 0.4985, 0.5437], ["Ga", 0.0006, 0.8335, 0.5437], ["Ga", 0.9992, 0.3318, 0.5433], ["N", 0.0, 0.5, 0.5299], ["N", 0.1667, 0.8333, 0.5299], ["N", 0.0, 0.0, 0.5299], ["N", 0.1667, 0.3333, 0.5299], ["N", 0.3333, 0.6667, 0.5299], ["N", 0.3333, 0.1667, 0.5299], ["N", 0.5, 0.5, 0.5299], ["N", 0.6667, 0.8333, 0.5299], ["N", 0.5, 0.0, 0.5299], ["N", 0.6667, 0.3333, 0.5299], ["N", 0.8333, 0.6667, 0.5299], ["N", 0.8333, 0.1667, 0.5299], ["Ga", 0.0, 0.5, 0.4881], ["Ga", 0.1667, 0.8333, 0.4881], ["Ga", 0.0, 0.0, 0.4881], ["Ga", 0.1667, 0.3333, 0.4881], ["Ga", 0.3333, 0.6667, 0.4881], ["Ga", 0.3333, 0.1667, 0.4881], ["Ga", 0.5, 0.5, 0.4881], ["Ga", 0.6667, 0.8333, 0.4881], ["Ga", 0.5, 0.0, 0.4881], ["Ga", 0.6667, 0.3333, 0.4881], ["Ga", 0.8333, 0.6667, 0.4881], ["Ga", 0.8333, 0.1667, 0.4881], ["N", 0.1667, 0.6667, 0.4745], ["N", 0.3333, 1.0, 0.4745], ["N", 0.1667, 0.1667, 0.4745], ["N", 0.3333, 0.5, 0.4745], ["N", 0.5, 0.8333, 0.4745], ["N", 0.5, 0.3333, 0.4745], ["N", 0.6667, 0.6667, 0.4745], ["N", 0.8333, 1.0, 0.4745], ["N", 0.6667, 0.1667, 0.4745], ["N", 0.8333, 0.5, 0.4745], ["N", 0.0, 0.8333, 0.4745], ["N", 1.0, 0.3333, 0.4745], ["Ga", 0.1667, 0.6667, 0.4327], ["Ga", 0.3333, 1.0, 0.4327], ["Ga", 0.1667, 0.1667, 0.4327], ["Ga", 0.3333, 0.5, 0.4327], ["Ga", 0.5, 0.8333, 0.4327], ["Ga", 0.5, 0.3333, 0.4327], ["Ga", 0.6667, 0.6667, 0.4327], ["Ga", 0.8333, 1.0, 0.4327], ["Ga", 0.6667, 0.1667, 0.4327], ["Ga", 0.8333, 0.5, 0.4327], ["Ga", 0.0, 0.8333, 0.4327], ["Ga", 1.0, 0.3333, 0.4327], ["N", 0.0, 0.5, 0.419], ["N", 0.1667, 0.8333, 0.419], ["N", 0.0, 0.0, 0.419], ["N", 0.1667, 0.3333, 0.419], ["N", 0.3333, 0.6667, 0.419], ["N", 0.3333, 0.1667, 0.419], ["N", 0.5, 0.5, 0.419], ["N", 0.6667, 0.8333, 0.419], ["N", 0.5, 0.0, 0.419], ["N", 0.6667, 0.3333, 0.419], ["N", 0.8333, 0.6667, 0.419], ["N", 0.8333, 0.1667, 0.419], ["Ga", 0.0, 0.5, 0.3772], ["Ga", 0.1667, 0.8333, 0.3772], ["Ga", 0.0, 0.0, 0.3772], ["Ga", 0.1667, 0.3333, 0.3772], ["Ga", 0.3333, 0.6667, 0.3772], ["Ga", 0.3333, 0.1667, 0.3772], ["Ga", 0.5, 0.5, 0.3772], ["Ga", 0.6667, 0.8333, 0.3772], ["Ga", 0.5, 0.0, 0.3772], ["Ga", 0.6667, 0.3333, 0.3772], ["Ga", 0.8333, 0.6667, 0.3772], ["Ga", 0.8333, 0.1667, 0.3772], ["N", 0.1667, 0.6667, 0.3636], ["N", 0.3333, 1.0, 0.3636], ["N", 0.1667, 0.1667, 0.3636], ["N", 0.3333, 0.5, 0.3636], ["N", 0.5, 0.8333, 0.3636], ["N", 0.5, 0.3333, 0.3636], ["N", 0.6667, 0.6667, 0.3636], ["N", 0.8333, 1.0, 0.3636], ["N", 0.6667, 0.1667, 0.3636], ["N", 0.8333, 0.5, 0.3636], ["N", 0.0, 0.8333, 0.3636], ["N", 1.0, 0.3333, 0.3636], ["H", 0.3333, 1.0, 0.3418], ["H", 0.1667, 0.1667, 0.3418], ["H", 0.3333, 0.5, 0.3418], ["H", 0.5, 0.8333, 0.3418], ["H", 0.6667, 0.6667, 0.3418], ["H", 0.6667, 0.1667, 0.3418], ["H", 0.8333, 0.5, 0.3418], ["H", 0.0, 0.8333, 0.3418], ["H", 1.0, 0.3333, 0.3418], ["Ga", 0.9949, 0.5009, 0.999], ["Ga", 0.1648, 0.8323, 0.9995], ["Ga", 0.9899, 0.9935, 0.9984], ["Ga", 0.1632, 0.3306, 0.9975], ["Ga", 0.3275, 0.6643, 0.0013], ["Ga", 0.3227, 0.1626, 0.9996], ["Ga", 0.4954, 0.5025, 0.0017], ["Ga", 0.664, 0.835, 0.0011], ["Ga", 0.4952, 0.9982, 0.0028], ["Ga", 0.6623, 0.3304, 0.9999], ["Ga", 0.8263, 0.6646, 0.999], ["Ga", 0.8294, 0.1665, 0.0001], ["N", 0.1618, 0.6652, 0.0136], ["N", 0.3279, 0.9995, 0.0141], ["N", 0.1564, 0.1624, 0.0127], ["N", 0.3264, 0.4973, 0.0148], ["N", 0.4934, 0.8295, 0.0143], ["N", 0.4926, 0.3314, 0.0122], ["N", 0.6624, 0.667, 0.0147], ["N", 0.8307, 0.0008, 0.0142], ["N", 0.6625, 0.1654, 0.0146], ["N", 0.8294, 0.4989, 0.0138], ["N", 0.9969, 0.8304, 0.0124], ["N", 0.9988, 0.3353, 0.0119], ["Ga", 0.1658, 0.6664, 0.0553], ["Ga", 0.3322, 0.9999, 0.0556], ["Ga", 0.1647, 0.1662, 0.0547], ["Ga", 0.332, 0.4992, 0.0558], ["Ga", 0.4993, 0.8323, 0.0559], ["Ga", 0.4992, 0.3329, 0.0549], ["Ga", 0.6667, 0.6669, 0.0557], ["Ga", 0.8337, 0.0004, 0.0554], ["Ga", 0.6669, 0.1671, 0.0558], ["Ga", 0.8332, 0.5002, 0.0551], ["Ga", 0.9996, 0.8331, 0.0546], ["Ga", 0.0006, 0.3341, 0.0544], ["N", 0.0, 0.5, 0.0691], ["N", 0.1667, 0.8333, 0.0691], ["N", 0.0, 0.0, 0.0691], ["N", 0.1667, 0.3333, 0.0691], ["N", 0.3333, 0.6667, 0.0691], ["N", 0.3333, 0.1667, 0.0691], ["N", 0.5, 0.5, 0.0691], ["N", 0.6667, 0.8333, 0.0691], ["N", 0.5, 0.0, 0.0691], ["N", 0.6667, 0.3333, 0.0691], ["N", 0.8333, 0.6667, 0.0691], ["N", 0.8333, 0.1667, 0.0691], ["Ga", 0.0, 0.5, 0.1109], ["Ga", 0.1667, 0.8333, 0.1109], ["Ga", 0.0, 0.0, 0.1109], ["Ga", 0.1667, 0.3333, 0.1109], ["Ga", 0.3333, 0.6667, 0.1109], ["Ga", 0.3333, 0.1667, 0.1109], ["Ga", 0.5, 0.5, 0.1109], ["Ga", 0.6667, 0.8333, 0.1109], ["Ga", 0.5, 0.0, 0.1109], ["Ga", 0.6667, 0.3333, 0.1109], ["Ga", 0.8333, 0.6667, 0.1109], ["Ga", 0.8333, 0.1667, 0.1109], ["N", 0.1667, 0.6667, 0.1246], ["N", 0.3333, 1.0, 0.1246], ["N", 0.1667, 0.1667, 0.1246], ["N", 0.3333, 0.5, 0.1246], ["N", 0.5, 0.8333, 0.1246], ["N", 0.5, 0.3333, 0.1246], ["N", 0.6667, 0.6667, 0.1246], ["N", 0.8333, 1.0, 0.1246], ["N", 0.6667, 0.1667, 0.1246], ["N", 0.8333, 0.5, 0.1246], ["N", 0.0, 0.8333, 0.1246], ["N", 1.0, 0.3333, 0.1246], ["Ga", 0.1667, 0.6667, 0.1664], ["Ga", 0.3333, 1.0, 0.1664], ["Ga", 0.1667, 0.1667, 0.1664], ["Ga", 0.3333, 0.5, 0.1664], ["Ga", 0.5, 0.8333, 0.1664], ["Ga", 0.5, 0.3333, 0.1664], ["Ga", 0.6667, 0.6667, 0.1664], ["Ga", 0.8333, 1.0, 0.1664], ["Ga", 0.6667, 0.1667, 0.1664], ["Ga", 0.8333, 0.5, 0.1664], ["Ga", 0.0, 0.8333, 0.1664], ["Ga", 1.0, 0.3333, 0.1664], ["N", 0.0, 0.5, 0.18], ["N", 0.1667, 0.8333, 0.18], ["N", 0.0, 0.0, 0.18], ["N", 0.1667, 0.3333, 0.18], ["N", 0.3333, 0.6667, 0.18], ["N", 0.3333, 0.1667, 0.18], ["N", 0.5, 0.5, 0.18], ["N", 0.6667, 0.8333, 0.18], ["N", 0.5, 0.0, 0.18], ["N", 0.6667, 0.3333, 0.18], ["N", 0.8333, 0.6667, 0.18], ["N", 0.8333, 0.1667, 0.18], ["Ga", 0.0, 0.5, 0.2218], ["Ga", 0.1667, 0.8333, 0.2218], ["Ga", 0.0, 0.0, 0.2218], ["Ga", 0.1667, 0.3333, 0.2218], ["Ga", 0.3333, 0.6667, 0.2218], ["Ga", 0.3333, 0.1667, 0.2218], ["Ga", 0.5, 0.5, 0.2218], ["Ga", 0.6667, 0.8333, 0.2218], ["Ga", 0.5, 0.0, 0.2218], ["Ga", 0.6667, 0.3333, 0.2218], ["Ga", 0.8333, 0.6667, 0.2218], ["Ga", 0.8333, 0.1667, 0.2218], ["N", 0.1667, 0.6667, 0.2355], ["N", 0.3333, 1.0, 0.2355], ["N", 0.1667, 0.1667, 0.2355], ["N", 0.3333, 0.5, 0.2355], ["N", 0.5, 0.8333, 0.2355], ["N", 0.5, 0.3333, 0.2355], ["N", 0.6667, 0.6667, 0.2355], ["N", 0.8333, 1.0, 0.2355], ["N", 0.6667, 0.1667, 0.2355], ["N", 0.8333, 0.5, 0.2355], ["N", 0.0, 0.8333, 0.2355], ["N", 1.0, 0.3333, 0.2355], ["H", 0.3333, 1.0, 0.2573], ["H", 0.1667, 0.1667, 0.2573], ["H", 0.3333, 0.5, 0.2573], ["H", 0.5, 0.8333, 0.2573], ["H", 0.6667, 0.6667, 0.2573], ["H", 0.6667, 0.1667, 0.2573], ["H", 0.8333, 0.5, 0.2573], ["H", 0.0, 0.8333, 0.2573], ["H", 1.0, 0.3333, 0.2573], ["O", 0.8306, 0.1726, 0.6389], ["O", 0.6128, 0.7373, 0.7962], ["O", 0.5858, 0.3842, 0.7625], ["Hf", 0.3657, 0.8186, 0.6644], ["O", 0.4519, 0.5891, 0.905], ["N", 0.8491, 0.6179, 0.8611], ["Hf", 0.478, 0.1539, 0.658], ["Hf", 0.6534, 0.677, 0.9387], ["O", 0.9366, 0.4489, 0.6875], ["Hf", 0.0178, 0.6434, 0.6603], ["Hf", 0.8206, 0.7938, 0.663], ["N", 0.7833, 0.6406, 0.9601], ["B", 0.4472, 0.7078, 0.9095], ["B", 0.8784, 0.421, 0.7143], ["N", 0.2194, 0.3586, 0.9577], ["O", 0.1882, 0.7225, 0.6895], ["O", 0.6333, 0.484, 0.8162], ["Hf", 0.2209, 0.2191, 0.9277], ["Hf", 0.7164, 0.3025, 0.7592], ["Hf", 0.5049, 0.0788, 0.8171], ["N", 0.3222, 0.1691, 0.6403], ["O", 0.4077, 0.5522, 0.721], ["O", 0.3805, 0.3204, 0.7158], ["B", 0.5273, 0.4535, 0.8365], ["O", 0.0873, 0.4462, 0.9029], ["Hf", 0.3072, 0.8174, 0.8687], ["O", 0.311, 0.6351, 0.8494], ["N", 0.9641, 0.7498, 0.6878], ["O", 0.6936, 0.806, 0.6365], ["O", 0.883, 0.1284, 0.8057], ["O", 0.6433, 0.3075, 0.6399], ["Hf", 0.5671, 0.3005, 0.8942], ["O", 0.1999, 0.8273, 0.9601], ["B", 0.3781, 0.4244, 0.7301], ["O", 0.102, 0.7095, 0.8639], ["O", 0.3143, 0.6871, 0.905], ["O", 0.8281, 0.4155, 0.7917], ["O", 0.8378, 0.5069, 0.7282], ["O", 0.0256, 0.1951, 0.6906], ["O", 0.1697, 0.8016, 0.6379], ["O", 0.4676, 0.5429, 0.9622], ["O", 0.0961, 0.2842, 0.7817], ["O", 0.6749, 0.3282, 0.9613], ["O", 0.6584, 0.842, 0.9622], ["Hf", 0.364, 0.0232, 0.9359], ["Hf", 0.7877, 0.4299, 0.8316], ["B", 0.965, 0.1688, 0.7819], ["O", 0.9334, 0.4219, 0.8525], ["O", 0.683, 0.6486, 0.6913], ["O", 0.4412, 0.5031, 0.8274], ["Hf", 0.6721, 0.9449, 0.7811], ["O", 0.4104, 0.1493, 0.7927], ["B", 0.9406, 0.9564, 0.9317], ["O", 0.8453, 0.3014, 0.7284], ["O", 0.3756, 0.1882, 0.911], ["O", 0.2878, 0.1242, 0.9607], ["O", 0.5303, 0.8615, 0.8653], ["O", 0.4749, 0.9952, 0.6369], ["O", 0.259, 0.8711, 0.9075], ["O", 0.1707, 0.1598, 0.7528], ["Hf", 0.9733, 0.3096, 0.662], ["Hf", 0.1478, 0.1463, 0.66], ["O", 0.9536, 0.9563, 0.9601], ["O", 0.9931, 0.533, 0.9587], ["Hf", 0.8329, 0.6866, 0.7228], ["O", 0.549, 0.1044, 0.9144], ["O", 0.9776, 0.2142, 0.8541], ["O", 0.7712, 0.3514, 0.9021], ["O", 0.31, 0.9996, 0.7391], ["B", 0.7605, 0.6674, 0.8612], ["O", 0.8206, 0.8975, 0.7048], ["Hf", 0.1517, 0.6716, 0.9331], ["O", 0.2452, 0.3159, 0.8908], ["Hf", 0.5515, 0.5354, 0.7809], ["O", 0.337, 0.6727, 0.6374], ["N", 0.3474, 0.3951, 0.7631], ["O", 0.1337, 0.3063, 0.6395], ["Hf", 0.1602, 0.8789, 0.7078], ["N", 0.6719, 0.7147, 0.8601], ["O", 0.5166, 0.8946, 0.81], ["B", 0.8953, 0.1157, 0.8358], ["O", 0.8602, 0.6628, 0.6373], ["O", 0.0438, 0.0573, 0.9153], ["O", 0.634, 0.4817, 0.9155], ["O", 0.7988, 0.9842, 0.8435], ["O", 0.5637, 0.8274, 0.9163], ["Hf", 0.5133, 0.723, 0.8341], ["O", 0.49, 0.9892, 0.9631], ["Hf", 0.7198, 0.9059, 0.8816], ["Hf", 0.8006, 0.488, 0.9382], ["O", 0.9935, 0.984, 0.6403], ["O", 0.9777, 0.6363, 0.9076], ["O", 0.6506, 0.121, 0.7804], ["O", 0.8191, 0.8552, 0.9163], ["O", 0.6718, 0.657, 0.7486], ["Hf", 0.9924, 0.0461, 0.7235], ["O", 0.2935, 0.6135, 0.9603], ["O", 0.1411, 0.0433, 0.6958], ["O", 0.0068, 0.8656, 0.738], ["O", 0.8964, 0.0799, 0.7592], ["N", 0.3873, 0.004, 0.691], ["Hf", 0.2612, 0.4909, 0.8822], ["O", 0.5212, 0.3819, 0.8601], ["O", 0.3591, 0.9801, 0.8457], ["O", 0.0058, 0.4779, 0.6362], ["O", 0.8147, 0.1567, 0.9614], ["O", 0.7847, 0.0931, 0.9009], ["O", 0.6441, 0.2339, 0.8421], ["B", 0.9781, 0.6554, 0.8777], ["Hf", 0.6605, 0.0288, 0.9387], ["Hf", 0.5791, 0.7365, 0.7145], ["O", 0.5942, 0.8702, 0.745], ["B", 0.3233, 0.5022, 0.9586], ["O", 0.5351, 0.1766, 0.7293], ["Hf", 0.3886, 0.212, 0.7541], ["B", 0.2021, 0.2838, 0.7664], ["O", 0.5106, 0.8109, 0.6858], ["Hf", 0.9104, 0.3018, 0.8849], ["B", 0.4224, 0.0552, 0.7192]]}, "structure_after_r2scan": {"lattice_angstrom": [[9.567, 5.524, 0.0], [-9.567, 5.524, 0.0], [0.0, 0.0, 46.836]], "sites_fractional": [["Ga", 0.0048, 0.499, 0.5975], ["Ga", 0.1715, 0.8335, 0.5993], ["Ga", 0.9987, 0.997, 0.5994], ["Ga", 0.165, 0.3324, 0.5988], ["Ga", 0.3359, 0.6698, 0.6003], ["Ga", 0.3334, 0.1668, 0.5998], ["Ga", 0.502, 0.499, 0.5925], ["Ga", 0.67, 0.832, 0.6003], ["Ga", 0.5017, 0.0004, 0.5975], ["Ga", 0.6716, 0.3342, 0.6006], ["Ga", 0.8392, 0.665, 0.5994], ["Ga", 0.8332, 0.1662, 0.6001], ["N", 0.1703, 0.6666, 0.5846], ["N", 0.3345, 0.0015, 0.5849], ["N", 0.166, 0.1658, 0.5858], ["N", 0.3337, 0.4997, 0.5861], ["N", 0.5053, 0.8341, 0.5856], ["N", 0.5028, 0.3324, 0.5852], ["N", 0.671, 0.6647, 0.5852], ["N", 0.8349, 0.0008, 0.586], ["N", 0.6691, 0.1677, 0.5854], ["N", 0.8359, 0.4982, 0.5855], ["N", 0.0034, 0.8341, 0.5856], ["N", 0.0004, 0.3307, 0.5847], ["Ga", 0.1672, 0.6671, 0.5436], ["Ga", 0.333, 0.9998, 0.5437], ["Ga", 0.1663, 0.1661, 0.544], ["Ga", 0.3316, 0.5002, 0.5433], ["Ga", 0.501, 0.8336, 0.544], ["Ga", 0.5005, 0.3314, 0.5432], ["Ga", 0.6691, 0.6683, 0.5431], ["Ga", 0.8338, 0.0008, 0.5442], ["Ga", 0.6675, 0.167, 0.5439], ["Ga", 0.8333, 0.4995, 0.5439], ["Ga", 0.001, 0.8339, 0.5439], ["Ga", 0.9994, 0.3325, 0.5435], ["N", 0.0, 0.5, 0.5299], ["N", 0.1667, 0.8333, 0.5299], ["N", 0.0, 0.0, 0.5299], ["N", 0.1667, 0.3333, 0.5299], ["N", 0.3333, 0.6667, 0.5299], ["N", 0.3333, 0.1667, 0.5299], ["N", 0.5, 0.5, 0.5299], ["N", 0.6667, 0.8333, 0.5299], ["N", 0.5, 0.0, 0.5299], ["N", 0.6667, 0.3333, 0.5299], ["N", 0.8333, 0.6667, 0.5299], ["N", 0.8333, 0.1667, 0.5299], ["Ga", 0.0, 0.5, 0.4881], ["Ga", 0.1667, 0.8333, 0.4881], ["Ga", 0.0, 0.0, 0.4881], ["Ga", 0.1667, 0.3333, 0.4881], ["Ga", 0.3333, 0.6667, 0.4881], ["Ga", 0.3333, 0.1667, 0.4881], ["Ga", 0.5, 0.5, 0.4881], ["Ga", 0.6667, 0.8333, 0.4881], ["Ga", 0.5, 0.0, 0.4881], ["Ga", 0.6667, 0.3333, 0.4881], ["Ga", 0.8333, 0.6667, 0.4881], ["Ga", 0.8333, 0.1667, 0.4881], ["N", 0.1667, 0.6667, 0.4745], ["N", 0.3333, 1.0, 0.4745], ["N", 0.1667, 0.1667, 0.4745], ["N", 0.3333, 0.5, 0.4745], ["N", 0.5, 0.8333, 0.4745], ["N", 0.5, 0.3333, 0.4745], ["N", 0.6667, 0.6667, 0.4745], ["N", 0.8333, 1.0, 0.4745], ["N", 0.6667, 0.1667, 0.4745], ["N", 0.8333, 0.5, 0.4745], ["N", 0.0, 0.8333, 0.4745], ["N", 1.0, 0.3333, 0.4745], ["Ga", 0.1667, 0.6667, 0.4327], ["Ga", 0.3333, 1.0, 0.4327], ["Ga", 0.1667, 0.1667, 0.4327], ["Ga", 0.3333, 0.5, 0.4327], ["Ga", 0.5, 0.8333, 0.4327], ["Ga", 0.5, 0.3333, 0.4327], ["Ga", 0.6667, 0.6667, 0.4327], ["Ga", 0.8333, 1.0, 0.4327], ["Ga", 0.6667, 0.1667, 0.4327], ["Ga", 0.8333, 0.5, 0.4327], ["Ga", 0.0, 0.8333, 0.4327], ["Ga", 1.0, 0.3333, 0.4327], ["N", 0.0, 0.5, 0.419], ["N", 0.1667, 0.8333, 0.419], ["N", 0.0, 0.0, 0.419], ["N", 0.1667, 0.3333, 0.419], ["N", 0.3333, 0.6667, 0.419], ["N", 0.3333, 0.1667, 0.419], ["N", 0.5, 0.5, 0.419], ["N", 0.6667, 0.8333, 0.419], ["N", 0.5, 0.0, 0.419], ["N", 0.6667, 0.3333, 0.419], ["N", 0.8333, 0.6667, 0.419], ["N", 0.8333, 0.1667, 0.419], ["Ga", 0.0, 0.5, 0.3772], ["Ga", 0.1667, 0.8333, 0.3772], ["Ga", 0.0, 0.0, 0.3772], ["Ga", 0.1667, 0.3333, 0.3772], ["Ga", 0.3333, 0.6667, 0.3772], ["Ga", 0.3333, 0.1667, 0.3772], ["Ga", 0.5, 0.5, 0.3772], ["Ga", 0.6667, 0.8333, 0.3772], ["Ga", 0.5, 0.0, 0.3772], ["Ga", 0.6667, 0.3333, 0.3772], ["Ga", 0.8333, 0.6667, 0.3772], ["Ga", 0.8333, 0.1667, 0.3772], ["N", 0.1667, 0.6667, 0.3636], ["N", 0.3333, 1.0, 0.3636], ["N", 0.1667, 0.1667, 0.3636], ["N", 0.3333, 0.5, 0.3636], ["N", 0.5, 0.8333, 0.3636], ["N", 0.5, 0.3333, 0.3636], ["N", 0.6667, 0.6667, 0.3636], ["N", 0.8333, 1.0, 0.3636], ["N", 0.6667, 0.1667, 0.3636], ["N", 0.8333, 0.5, 0.3636], ["N", 0.0, 0.8333, 0.3636], ["N", 1.0, 0.3333, 0.3636], ["H", 0.3333, 1.0, 0.3418], ["H", 0.1667, 0.1667, 0.3418], ["H", 0.3333, 0.5, 0.3418], ["H", 0.5, 0.8333, 0.3418], ["H", 0.6667, 0.6667, 0.3418], ["H", 0.6667, 0.1667, 0.3418], ["H", 0.8333, 0.5, 0.3418], ["H", 0.0, 0.8333, 0.3418], ["H", 1.0, 0.3333, 0.3418], ["Ga", 0.9979, 0.5034, 0.999], ["Ga", 0.1682, 0.8348, 0.9995], ["Ga", 0.993, 0.9947, 0.9986], ["Ga", 0.1669, 0.3332, 0.9975], ["Ga", 0.33, 0.666, 0.0013], ["Ga", 0.3264, 0.165, 0.9996], ["Ga", 0.4989, 0.5051, 0.0015], ["Ga", 0.6666, 0.8366, 0.0009], ["Ga", 0.4982, 0.0005, 0.0029], ["Ga", 0.666, 0.3324, 0.0001], ["Ga", 0.8291, 0.6666, 0.9989], ["Ga", 0.8329, 0.1681, 0.0005], ["N", 0.1648, 0.6673, 0.0136], ["N", 0.3312, 0.0019, 0.0142], ["N", 0.1596, 0.1644, 0.0126], ["N", 0.3298, 0.4996, 0.0148], ["N", 0.4961, 0.8317, 0.0142], ["N", 0.4962, 0.3339, 0.0122], ["N", 0.6651, 0.6692, 0.0146], ["N", 0.8335, 0.0018, 0.0144], ["N", 0.6657, 0.167, 0.0148], ["N", 0.8323, 0.5009, 0.0139], ["N", 1.0, 0.8318, 0.0126], ["N", 0.0021, 0.3377, 0.012], ["Ga", 0.166, 0.6666, 0.0553], ["Ga", 0.3325, 0.0002, 0.0556], ["Ga", 0.165, 0.1664, 0.0546], ["Ga", 0.3324, 0.4995, 0.0557], ["Ga", 0.4996, 0.8326, 0.0558], ["Ga", 0.4996, 0.3333, 0.0548], ["Ga", 0.667, 0.6672, 0.0557], ["Ga", 0.8339, 0.0004, 0.0554], ["Ga", 0.6672, 0.1672, 0.0558], ["Ga", 0.8336, 0.5006, 0.0551], ["Ga", 0.9999, 0.833, 0.0546], ["Ga", 0.0011, 0.3345, 0.0544], ["N", 0.0, 0.5, 0.0691], ["N", 0.1667, 0.8333, 0.0691], ["N", 0.0, 0.0, 0.0691], ["N", 0.1667, 0.3333, 0.0691], ["N", 0.3333, 0.6667, 0.0691], ["N", 0.3333, 0.1667, 0.0691], ["N", 0.5, 0.5, 0.0691], ["N", 0.6667, 0.8333, 0.0691], ["N", 0.5, 0.0, 0.0691], ["N", 0.6667, 0.3333, 0.0691], ["N", 0.8333, 0.6667, 0.0691], ["N", 0.8333, 0.1667, 0.0691], ["Ga", 0.0, 0.5, 0.1109], ["Ga", 0.1667, 0.8333, 0.1109], ["Ga", 0.0, 0.0, 0.1109], ["Ga", 0.1667, 0.3333, 0.1109], ["Ga", 0.3333, 0.6667, 0.1109], ["Ga", 0.3333, 0.1667, 0.1109], ["Ga", 0.5, 0.5, 0.1109], ["Ga", 0.6667, 0.8333, 0.1109], ["Ga", 0.5, 0.0, 0.1109], ["Ga", 0.6667, 0.3333, 0.1109], ["Ga", 0.8333, 0.6667, 0.1109], ["Ga", 0.8333, 0.1667, 0.1109], ["N", 0.1667, 0.6667, 0.1246], ["N", 0.3333, 1.0, 0.1246], ["N", 0.1667, 0.1667, 0.1246], ["N", 0.3333, 0.5, 0.1246], ["N", 0.5, 0.8333, 0.1246], ["N", 0.5, 0.3333, 0.1246], ["N", 0.6667, 0.6667, 0.1246], ["N", 0.8333, 1.0, 0.1246], ["N", 0.6667, 0.1667, 0.1246], ["N", 0.8333, 0.5, 0.1246], ["N", 0.0, 0.8333, 0.1246], ["N", 1.0, 0.3333, 0.1246], ["Ga", 0.1667, 0.6667, 0.1664], ["Ga", 0.3333, 1.0, 0.1664], ["Ga", 0.1667, 0.1667, 0.1664], ["Ga", 0.3333, 0.5, 0.1664], ["Ga", 0.5, 0.8333, 0.1664], ["Ga", 0.5, 0.3333, 0.1664], ["Ga", 0.6667, 0.6667, 0.1664], ["Ga", 0.8333, 1.0, 0.1664], ["Ga", 0.6667, 0.1667, 0.1664], ["Ga", 0.8333, 0.5, 0.1664], ["Ga", 0.0, 0.8333, 0.1664], ["Ga", 1.0, 0.3333, 0.1664], ["N", 0.0, 0.5, 0.18], ["N", 0.1667, 0.8333, 0.18], ["N", 0.0, 0.0, 0.18], ["N", 0.1667, 0.3333, 0.18], ["N", 0.3333, 0.6667, 0.18], ["N", 0.3333, 0.1667, 0.18], ["N", 0.5, 0.5, 0.18], ["N", 0.6667, 0.8333, 0.18], ["N", 0.5, 0.0, 0.18], ["N", 0.6667, 0.3333, 0.18], ["N", 0.8333, 0.6667, 0.18], ["N", 0.8333, 0.1667, 0.18], ["Ga", 0.0, 0.5, 0.2218], ["Ga", 0.1667, 0.8333, 0.2218], ["Ga", 0.0, 0.0, 0.2218], ["Ga", 0.1667, 0.3333, 0.2218], ["Ga", 0.3333, 0.6667, 0.2218], ["Ga", 0.3333, 0.1667, 0.2218], ["Ga", 0.5, 0.5, 0.2218], ["Ga", 0.6667, 0.8333, 0.2218], ["Ga", 0.5, 0.0, 0.2218], ["Ga", 0.6667, 0.3333, 0.2218], ["Ga", 0.8333, 0.6667, 0.2218], ["Ga", 0.8333, 0.1667, 0.2218], ["N", 0.1667, 0.6667, 0.2355], ["N", 0.3333, 1.0, 0.2355], ["N", 0.1667, 0.1667, 0.2355], ["N", 0.3333, 0.5, 0.2355], ["N", 0.5, 0.8333, 0.2355], ["N", 0.5, 0.3333, 0.2355], ["N", 0.6667, 0.6667, 0.2355], ["N", 0.8333, 1.0, 0.2355], ["N", 0.6667, 0.1667, 0.2355], ["N", 0.8333, 0.5, 0.2355], ["N", 0.0, 0.8333, 0.2355], ["N", 1.0, 0.3333, 0.2355], ["H", 0.3333, 1.0, 0.2573], ["H", 0.1667, 0.1667, 0.2573], ["H", 0.3333, 0.5, 0.2573], ["H", 0.5, 0.8333, 0.2573], ["H", 0.6667, 0.6667, 0.2573], ["H", 0.6667, 0.1667, 0.2573], ["H", 0.8333, 0.5, 0.2573], ["H", 0.0, 0.8333, 0.2573], ["H", 1.0, 0.3333, 0.2573], ["O", 0.8433, 0.1851, 0.6394], ["O", 0.6379, 0.7635, 0.7973], ["O", 0.6142, 0.4092, 0.7635], ["Hf", 0.3908, 0.8368, 0.6654], ["O", 0.4591, 0.5975, 0.9057], ["N", 0.8602, 0.6316, 0.8623], ["Hf", 0.4931, 0.17, 0.6577], ["Hf", 0.6594, 0.6817, 0.9377], ["O", 0.9644, 0.4678, 0.689], ["Hf", 0.0389, 0.661, 0.6616], ["Hf", 0.8376, 0.8065, 0.6635], ["N", 0.7841, 0.6424, 0.9602], ["B", 0.4567, 0.7179, 0.9096], ["B", 0.9091, 0.4429, 0.7162], ["N", 0.2273, 0.3644, 0.9581], ["O", 0.2124, 0.7462, 0.6898], ["O", 0.6529, 0.5045, 0.8177], ["Hf", 0.2315, 0.2281, 0.9278], ["Hf", 0.7432, 0.3259, 0.7608], ["Hf", 0.5192, 0.0981, 0.8182], ["N", 0.3346, 0.1807, 0.64], ["O", 0.4453, 0.5848, 0.7235], ["O", 0.4171, 0.3523, 0.7165], ["B", 0.541, 0.4735, 0.8365], ["O", 0.0973, 0.4602, 0.9044], ["Hf", 0.3164, 0.8301, 0.8691], ["O", 0.3231, 0.6484, 0.8499], ["N", 0.9891, 0.7747, 0.688], ["O", 0.7071, 0.8146, 0.6369], ["O", 0.9138, 0.1475, 0.8061], ["O", 0.6573, 0.3224, 0.6394], ["Hf", 0.5751, 0.3088, 0.892], ["O", 0.2074, 0.833, 0.9604], ["B", 0.4127, 0.454, 0.7312], ["O", 0.1115, 0.7191, 0.8644], ["O", 0.3253, 0.6999, 0.9054], ["O", 0.8517, 0.4396, 0.7933], ["O", 0.8711, 0.5318, 0.7295], ["O", 0.0437, 0.2126, 0.6902], ["O", 0.1846, 0.8155, 0.6379], ["O", 0.4744, 0.5486, 0.9624], ["O", 0.1273, 0.3086, 0.7827], ["O", 0.6833, 0.3317, 0.9616], ["O", 0.6617, 0.8453, 0.9621], ["Hf", 0.3735, 0.0327, 0.9353], ["Hf", 0.8046, 0.4484, 0.833], ["B", 0.997, 0.1927, 0.7823], ["O", 0.944, 0.4313, 0.854], ["O", 0.7086, 0.6695, 0.6932], ["O", 0.4599, 0.5259, 0.8253], ["Hf", 0.6993, 0.9716, 0.7841], ["O", 0.4309, 0.1718, 0.7932], ["B", 0.948, 0.9619, 0.9323], ["O", 0.877, 0.3254, 0.7309], ["O", 0.3867, 0.1983, 0.9103], ["O", 0.2992, 0.1344, 0.9605], ["O", 0.5413, 0.8766, 0.8655], ["O", 0.4891, 0.0099, 0.637], ["O", 0.2646, 0.8797, 0.9075], ["O", 0.2002, 0.1898, 0.7516], ["Hf", 0.9882, 0.3237, 0.662], ["Hf", 0.1607, 0.1599, 0.6594], ["O", 0.9593, 0.9543, 0.9606], ["O", 0.9985, 0.5394, 0.9591], ["Hf", 0.8603, 0.7077, 0.7239], ["O", 0.5555, 0.1081, 0.9138], ["O", 0.99, 0.2244, 0.8558], ["O", 0.778, 0.3573, 0.9025], ["O", 0.3355, 0.025, 0.7395], ["B", 0.7734, 0.6837, 0.8617], ["O", 0.8436, 0.9199, 0.705], ["Hf", 0.1582, 0.6777, 0.9332], ["O", 0.2521, 0.3277, 0.8914], ["Hf", 0.5794, 0.5617, 0.7819], ["O", 0.3549, 0.6883, 0.6382], ["N", 0.3767, 0.4222, 0.7639], ["O", 0.146, 0.3194, 0.6389], ["Hf", 0.1866, 0.9049, 0.708], ["N", 0.6845, 0.7313, 0.8603], ["O", 0.5305, 0.9139, 0.8099], ["B", 0.9094, 0.1322, 0.8363], ["O", 0.875, 0.6732, 0.6382], ["O", 0.0528, 0.0666, 0.9167], ["O", 0.6411, 0.4871, 0.915], ["O", 0.7981, 0.004, 0.8423], ["O", 0.5749, 0.8373, 0.9156], ["Hf", 0.5247, 0.7422, 0.8337], ["O", 0.4977, 0.9985, 0.9632], ["Hf", 0.7311, 0.9213, 0.8815], ["Hf", 0.8054, 0.4916, 0.9383], ["O", 0.0069, 0.9963, 0.6402], ["O", 0.986, 0.6452, 0.9082], ["O", 0.6779, 0.1487, 0.7839], ["O", 0.8277, 0.8642, 0.9164], ["O", 0.7076, 0.6882, 0.7504], ["Hf", 0.0169, 0.0687, 0.7237], ["O", 0.2993, 0.6186, 0.9605], ["O", 0.1678, 0.0688, 0.6957], ["O", 0.0337, 0.8913, 0.738], ["O", 0.9291, 0.1065, 0.7595], ["N", 0.415, 0.0275, 0.6917], ["Hf", 0.269, 0.5022, 0.8826], ["O", 0.5231, 0.4007, 0.8604], ["O", 0.3713, 0.9939, 0.846], ["O", 0.0187, 0.4919, 0.6366], ["O", 0.8219, 0.1582, 0.9619], ["O", 0.7968, 0.1041, 0.9021], ["O", 0.6494, 0.2552, 0.845], ["B", 0.9884, 0.6668, 0.8786], ["Hf", 0.6667, 0.0342, 0.9391], ["Hf", 0.6143, 0.7703, 0.7166], ["O", 0.6307, 0.9043, 0.747], ["B", 0.3305, 0.5083, 0.9587], ["O", 0.5637, 0.1974, 0.7308], ["Hf", 0.4165, 0.2373, 0.7544], ["B", 0.2323, 0.3112, 0.7665], ["O", 0.5354, 0.8327, 0.6872], ["Hf", 0.9211, 0.3121, 0.8866], ["B", 0.4499, 0.0782, 0.7201]]}, "definitions": "The barrier for holes is the channel's valence edge less the insulator's, and that for electrons is the insulator's conduction edge less the channel's. By our own rule, the glass's valence edge passes over one filled level for every 20 anions, which in oxides usually puts it 0.2 to 0.7 eV under the highest, and with nitrogen can put it further. Its conduction edge passes over up to as many empty levels that are spread over fewer than ten atoms.", "run_times": ["r²SCAN and HSE06 on the channel's crystal (4 atoms): 11 s on 16 vCPUs (Intel Xeon).", "melt, quench and vibrations of the glass with PET-MAD, 6 runs (110 atoms): 1,158 to 2,225 s each on 4 vCPUs (AMD EPYC, Intel Xeon).", "r²SCAN relaxation of the glass in the DFT code, 6 runs (110 atoms): 190 to 702 s each on 16 vCPUs (AMD EPYC, Intel Xeon).", "levels of the glass in the DFT code, once with HSE06 and twice with dielectric-dependent PBE0, 6 runs (110 atoms): 440 to 835 s each on 16 vCPUs (AMD EPYC, Intel Xeon).", "melt and quench of the insulator on the channel with PET-MAD, 10 runs (287 atoms): 635 to 1,714 s each on 16 vCPUs (AMD EPYC, Intel Xeon).", "r²SCAN relaxation of the stack in the DFT code, 10 runs (377 atoms): 452 to 825 s each on 16 vCPUs (AMD EPYC, Intel Xeon)."]}